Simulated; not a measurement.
{"conductor": "TiC (rock salt)", "boundary": "Σ9 (111)/(-1-15)[1-10] asymmetric tilt boundary", "disorientation_deg": 38.9, "series": ["The resistance of grain boundaries in TiC (rock salt): the misorientation of the (114) twin, on other planes through [1-10]", "The resistance of the Σ9 (111)/(-1-15)[1-10] asymmetric tilt boundary in cubic conductors"], "method": "Landauer transmission at zero bias between two semi-infinite perfect crystals, from plane-wave PAW DFT in our DFT code, in r²SCAN, PBEsol and LAK (the meta-GGA of Lebeda, Aschebrock and Kümmel), all on one structure. The junction's potential comes from a slab of 172 atoms, with about 25 Å or more of each crystal, k-points that span 57 Å or more, Fermi–Dirac occupations at 300 K and no search for lower electronic states. Each crystal's potential comes from a bulk run of its own. The plane waves fade out smoothly around 390 eV in r²SCAN, 390 eV in PBEsol and 570 eV in LAK. The conductance per area, G, is averaged over the electrons' energies at 300 K, with the atoms at rest, and is summed over 1,575 inequivalent k-points in r²SCAN, which the program refined. With G₁ and G₂ the perfect crystals' ballistic conductances, the specific resistance is 1/G − (1/G₁ + 1/G₂)/2, a formula that takes the arriving electrons' directions to be randomised. 1 fΩ m² is 10⁻¹⁵ Ω m². In r²SCAN, PBEsol and LAK we left out the program's second self-consistent run, at 300 K and on refined k-points.", "structure_found_by": "The clean boundary is flat, ordered and at 0 K. 1,206 trials on interatomic potentials, ranked by the learned potential PET-MAD, proposed its forms, at the crystal's own composition. r²SCAN relaxed the best in a periodic bicrystal, whose boundaries are about 16 Å apart, and this is the lowest that ended soundly, or the simplest that ties with it. It was then set between two perfect crystals at r²SCAN's lattice, which were held at the offset of that bicrystal's grains, and r²SCAN relaxed the 22 Å between them again, in a slab with about 7 Å or more of each.", "tests": "On 15 ordered grain boundaries in 11 conductors, 25 Å of each crystal in the slab changed the resistance by at most 0.5%. Relaxing a region about 10 Å thicker around each of those boundaries changed its resistance by at most 2%. As a second code, SIESTA with TBtrans repeated 200 of our smaller ordered boundaries in PBEsol, on the same structures and by the same formula. Of those, 95 had a guest, and 183 were drawn at random. It gave no result on 2 more. Our DFT code's whole resistance differed from SIESTA's by a median 1.3%, and by at most 20%.", "lab_check": "We found no usable measurement of the resistance of a boundary or fault in such a compound. On elemental metals' clean boundaries this method missed its lab check, as in earlier studies, since real polycrystals resisted up to several times as much.", "results": {"r²SCAN": {"specific_resistance_fOhm_m2": 19.8, "conductance_per_fOhm_m2": 0.04372, "perfect_crystal's_ballistic_conductance_per_fOhm_m2": {"lower grain": 0.333, "upper grain": 0.314}, "percent_of_channels_reflected": {"lower grain": 86.9, "upper grain": 86.1}, "percent_that_must_reflect_for_want_of_a_channel_at_the_same_wavevector_of_this_cell": {"lower grain": 40.0, "upper grain": 36.0}, "program's_estimate_of_the_k_sum's_error_in_the_conductance_percent": 0.9}, "PBEsol": {"specific_resistance_fOhm_m2": 19.7, "conductance_per_fOhm_m2": 0.04375, "perfect_crystal's_ballistic_conductance_per_fOhm_m2": {"lower grain": 0.329, "upper grain": 0.312}, "percent_of_channels_reflected": {"lower grain": 86.7, "upper grain": 86.0}, "percent_that_must_reflect_for_want_of_a_channel_at_the_same_wavevector_of_this_cell": {"lower grain": 41.0, "upper grain": 37.0}, "program's_estimate_of_the_k_sum's_error_in_the_conductance_percent": 0.9}, "LAK": {"specific_resistance_fOhm_m2": 18.9, "conductance_per_fOhm_m2": 0.0455, "perfect_crystal's_ballistic_conductance_per_fOhm_m2": {"lower grain": 0.336, "upper grain": 0.319}, "percent_of_channels_reflected": {"lower grain": 86.5, "upper grain": 85.7}, "percent_that_must_reflect_for_want_of_a_channel_at_the_same_wavevector_of_this_cell": {"lower grain": 39.0, "upper grain": 35.0}, "program's_estimate_of_the_k_sum's_error_in_the_conductance_percent": 0.9}}, "range_across_methods_as_percent_of_their_mean": 4.4, "resistivity_that_one_such_boundary_across_a_line_every_10_nm_would_add_uOhm_cm": {"r²SCAN": 198, "PBEsol": 197, "LAK": 189}, "copper_calculated_likewise": {"boundary": "Σ5 (210)[001] symmetric tilt boundary", "specific_resistance_fOhm_m2": {"r²SCAN": 0.142, "PBEsol": 0.14, "LAK": 0.146}, "this_boundary's_over_that": {"r²SCAN": 140, "PBEsol": 140, "LAK": 130}}, "the_boundary": {"about": "In r²SCAN, for the clean boundary in the periodic bicrystal. A bond joins unlike atoms within 2.7 Å. An atom is disturbed if its neighbours lie, as a root mean square, over a tenth of the shortest bond from their places in either grain.", "lattice_constants_A": [4.328, 4.328, 4.328], "energy_J_m2": 2.197, "excess_volume_A3_per_A2": 0.18, "repeat's_area_A2": 24.3, "the_boundary's_plane_is": "no mirror or glide plane", "disturbed_atoms_per_nm2": 49.3, "net_bonds_missing_per_nm2": 8.2, "shortest_distances_A": {"bicrystal": {"C–C": 1.39, "C–Ti": 1.98, "Ti–Ti": 2.82}, "bulk": {"C–C": 3.06, "C–Ti": 2.16, "Ti–Ti": 3.06}}}, "its_electrons": {"method": "r²SCAN", "percent_reflected_at_0.15_eV_below_the_Fermi_level_at_it_and_0.15_eV_above": [89, 87, 81], "least_and_most_Bader_charge_e": {"between_the_crystals": {"C": [-1.9, -1.07], "Ti": [1.58, 1.79]}, "in_the_lower_crystal": {"C": -1.79, "Ti": 1.79}}}, "structure": {"repeat_in_the_plane_A": [[3.0601, 0.0, 0.0], [1.53, 7.9503, 0.0]], "lower_crystal": {"fills_the_heights_below_A": 4.686, "vectors_A": [[1.53, -2.6501, 0.0], [3.0601, 0.0, 0.0], [1.53, -0.8834, 2.4985]], "atoms_A": [["Ti", 2.295, 6.625, 4.061], ["C", 2.295, 6.625, 7.809]]}, "atoms_between_A": [["C", 3.825, 7.509, 5.303], ["C", 2.295, 4.857, 5.3], ["C", 0.765, 2.208, 5.302], ["Ti", 3.825, 5.743, 6.559], ["Ti", 2.295, 3.091, 6.555], ["Ti", 0.765, 0.439, 6.556], ["C", 2.295, 6.623, 7.798], ["C", 0.765, 3.974, 7.802], ["C", 2.295, 1.325, 7.805], ["Ti", 0.765, 2.205, 9.036], ["Ti", 2.295, 4.858, 9.041], ["Ti", 3.825, 7.511, 9.05], ["C", 3.825, 5.746, 10.305], ["C", 0.765, 0.433, 10.308], ["C", 2.295, 3.09, 10.31], ["Ti", 0.765, 3.957, 11.508], ["Ti", 2.295, 6.627, 11.509], ["Ti", 2.295, 1.345, 11.528], ["C", 2.295, 4.862, 12.811], ["C", 0.765, 2.177, 12.814], ["C", 3.825, 7.515, 12.879], ["Ti", 3.825, 5.682, 13.911], ["Ti", 0.765, 0.511, 13.967], ["Ti", 2.295, 3.099, 14.065], ["C", 0.765, 3.903, 15.255], ["C", 2.295, 1.095, 15.559], ["Ti", 2.295, 5.01, 16.179], ["C", 3.825, 6.419, 16.327], ["Ti", 2.295, 7.804, 16.768], ["C", 2.295, 1.454, 16.907], ["Ti", 0.765, 2.912, 17.598], ["C", 2.295, 4.331, 18.045], ["Ti", 3.825, 5.858, 18.51], ["C", 2.295, 7.323, 18.831], ["Ti", 2.295, 0.822, 19.245], ["C", 0.765, 2.307, 19.599], ["Ti", 2.295, 3.771, 20.108], ["C", 3.825, 5.252, 20.506], ["Ti", 2.295, 6.737, 20.934], ["C", 2.295, 0.261, 21.303], ["Ti", 0.765, 1.723, 21.747], ["C", 2.295, 3.188, 22.154], ["Ti", 3.825, 4.669, 22.585], ["C", 2.295, 6.143, 22.991], ["Ti", 3.825, 7.616, 23.407], ["C", 0.765, 1.136, 23.817], ["Ti", 2.295, 2.608, 24.241], ["C", 3.825, 4.079, 24.656], ["Ti", 2.295, 5.553, 25.071], ["C", 3.825, 7.025, 25.489], ["Ti", 0.765, 0.548, 25.897], ["C", 2.295, 2.016, 26.322]], "upper_crystal": {"fills_the_heights_above_A": 26.524, "vectors_A": [[3.0601, 0.0, 0.0], [1.53, 7.9503, 0.0], [0.0, 2.9445, 0.8328]], "atoms_A": [["Ti", -0.765, -0.337, 23.401], ["C", -0.765, -3.87, 24.65]]}}, "run_times": ["r²SCAN relaxation between two leads, in our DFT code (87 atoms): 62 s on 32 vCPUs (AMD EPYC 9755).", "r²SCAN transmission in our DFT code (172 atoms): 137 s on one H100.", "PBEsol transmission in our DFT code (172 atoms): 129 s on one H100.", "LAK transmission in our DFT code (172 atoms): 222 s on one H100."]}